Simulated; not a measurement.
{"formula": "La2PdO2", "space_group": "I4/mmm", "property": "infrared spectrum", "method": {"name": "r²SCAN, from the harmonic vibrations at Γ and the Born charges", "program": "dft", "known_error": "In our tests of r²SCAN on 200 measured infrared and Raman lines of 41 crystals, half of the frequencies were within 1.6% and nine in ten within 7%, soft ones worst, but no intensity was compared with a measurement."}, "notes": ["By symmetry, the optical modes are A1g + B1g + 2Eg, seen in Raman spectra alone; and 2A2u + 2Eu, seen in infrared spectra alone.", "Only a few kinds of bond are examined in naming a mode's motion, so it may also stretch others.", "The lines are at their harmonic, transverse frequencies. Stability away from Γ wasn't calculated. Intensities are areas, averaged over directions and for a mole of the formula as it's written. A relative one has the largest as 100, and is null where symmetry forbids the line. Brackets give the direction of the field that is absorbed. Only the main shares of the kinetic energy are given."], "caution": "The crystal's structure or ground state is in some doubt; see the notes after the results.", "structure": {"cell": {"a": 4, "c": 12.913}, "sites": [["La", "4e", 0, 0, 0.3471], ["Pd", "2a", 0, 0, 0], ["O", "4d", 0, 0.5, 0.25]], "relaxed_in": "r²SCAN", "starting_structure": "a calculated one from the Alexandria database"}, "values": {"infrared_active_lines": 4, "strongest_line_cm-1": 309, "its_intensity_km_per_mol": 3226, "total_intensity_km_per_mol": 5448, "highest_polar_longitudinal_frequency_cm-1": 540, "lines": [{"frequency_cm-1": 44, "symmetry": "Eu (⊥ c)", "relative_intensity": 5, "raman_active": false, "kinetic_energy": "Pd 74%, La 24%"}, {"frequency_cm-1": 76, "symmetry": "A2u (∥ c)", "relative_intensity": 2, "raman_active": false, "kinetic_energy": "Pd 74%, La 26%"}, {"frequency_cm-1": 115, "symmetry": "Eg", "relative_intensity": null, "raman_active": true, "kinetic_energy": "La 100%"}, {"frequency_cm-1": 205, "symmetry": "A1g", "relative_intensity": null, "raman_active": true, "kinetic_energy": "La 100%"}, {"frequency_cm-1": 288, "symmetry": "B1g", "relative_intensity": null, "raman_active": true, "kinetic_energy": "O 100%", "motion": "stretches La–O"}, {"frequency_cm-1": 309, "symmetry": "Eu (⊥ c)", "relative_intensity": 100, "raman_active": false, "kinetic_energy": "O 90%", "motion": "stretches La–O"}, {"frequency_cm-1": 401, "symmetry": "A2u (∥ c)", "relative_intensity": 61, "raman_active": false, "kinetic_energy": "O 92%", "motion": "stretches La–O"}, {"frequency_cm-1": 448, "symmetry": "Eg", "relative_intensity": null, "raman_active": true, "kinetic_energy": "O 100%", "motion": "stretches La–O"}]}, "ground_state": {"method": "r²SCAN", "program": "dft", "energy_above_hull_meV_per_atom": 89, "magnetic_order": "none"}, "notes_on_the_results": {"notes": ["The Born charges, as means over directions and each element's atoms, are 4.47 for La, −1.93 for Pd and −3.50 for O. A line's dipole needn't follow from the mean Born charges, since their principal values run from −2.29 to −1.20 for Pd.", "The remaining notes are on the crystal's structure and ground state.", "In our tests on compounds of Rh, Ir, Pd, Pt or Au with oxygen or a halogen, so narrow a gap in r²SCAN was typically 45 to 65% narrower than HSE06's, which may itself be too wide."]}, "run_times": {"this_property": ["r²SCAN DFPT Γ-point phonons, permittivity and Born charges with their ground state (5 atoms, 400 k-points, further k-points of its own for the field's response): 36 s on 16 vCPUs (Intel Xeon)."]}}